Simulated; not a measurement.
{"series": "On chlorides, heavier halides and chlorinated surfaces, a metal atom takes as many CH₃COO as its valence", "what_changes": "the surface", "about": "These values are gathered from the members' own records, and the series may have further members that aren't given here. A pair of members is compared in the methods that have both. The methods disagree on it if two put it in opposite orders, each by more than any stated margin, and it's otherwise too close to tell if one is within that margin. Signs are counted likewise. A percentage is null where the mean size is within the margin. Agreement between methods doesn't show that they're right.", "quantities": [{"quantity": "the energy to take up the last ligand from its acid, in eV"}, {"quantity": "the energy for the atom to leave with its ligands, in eV"}, {"quantity": "the energy of the whole removal from this site, in eV"}, {"quantity": "the energy of the whole removal from the bulk crystal, in eV", "methods_and_checks": ["A model of a step in thermal atomic layer etching. Materials and reagents are varied systematically, so this pair needn't be a known or workable etch. Each value is the energy of its equation's right side less the left, so a large positive one is a very unfavourable step. What isn't in square brackets is a gas. Each gas is the one written molecule, though some would condense or form dimers, as those of Al and Ga do strongly. Plane-wave PAW DFT, with no zero-point terms. Learned potentials proposed the structures, r²SCAN+rVV10 converged them, and any other method is a single point on those. RPBE has no dispersion term, so can put a state that dispersion binds, as it does a large adsorbed molecule, far too high. This sort missed our check against the temperatures at which chlorosilanes and TiCl₄ begin to etch fluoride powders, which tests only an order. Over 17 cases, the energy of an atom's whole removal from one flat face in r²SCAN+rVV10 put 28 of 38 like pairs (74%) in the measured order, where the mark was 75% and chance gives 50%. Those cases rest on seven slabs, and no other ligand or sort of surface was tested. With two or more ligands on the atom, one search alone can miss a far lower form. "], "members": [{"member": "CuCl(110)", "note": "[Cu's share of the crystal] + CH₃COOH → Cu(CH₃COO) + HCl. It doesn't depend on the face. Its own record lists a doubt.", "r²SCAN+rVV10": 3.4, "HSE06-D3(BJ)": 3.36, "rev-vdW-DF2": 2.95, "RPBE": 2.18, "ωB97M-V": 3.05}, {"member": "CuCl₂(001)", "note": "[Cu's share of the crystal] + 2 CH₃COOH → Cu(CH₃COO)₂ + 2 HCl. It doesn't depend on the face.", "r²SCAN+rVV10": 2.04, "HSE06-D3(BJ)": 2.22, "rev-vdW-DF2": 1.84, "RPBE": 1.0}, {"member": "LaCl₃(10-10)", "note": "[La's share of the crystal] + 3 CH₃COOH → La(CH₃COO)₃ + 3 HCl. It doesn't depend on the face.", "r²SCAN+rVV10": 3.06, "HSE06-D3(BJ)": 3.34, "rev-vdW-DF2": 2.71, "RPBE": 1.41, "ωB97M-V": 3.26}, {"member": "MgCl₂(10-14)", "note": "[Mg's share of the crystal] + 2 CH₃COOH → Mg(CH₃COO)₂ + 2 HCl. It doesn't depend on the face.", "r²SCAN+rVV10": 2.19, "HSE06-D3(BJ)": 2.36, "rev-vdW-DF2": 1.93, "RPBE": 1.23, "ωB97M-V": 2.23}, {"member": "MnCl₂(10-14)", "note": "[Mn's share of the crystal] + 2 CH₃COOH → Mn(CH₃COO)₂ + 2 HCl. It doesn't depend on the face.", "r²SCAN+rVV10": 2.61, "HSE06-D3(BJ)": 2.81, "rev-vdW-DF2": 2.27, "RPBE": 1.45, "ωB97M-V": 2.73}, {"member": "NiCl₂(10-14)", "note": "[Ni's share of the crystal] + 2 CH₃COOH → Ni(CH₃COO)₂ + 2 HCl. In r²SCAN+rVV10 another spin of Ni(CH₃COO)₂ lies within 0.3 eV, which the other methods didn't calculate and may prefer. The Ni ion's spin changes, on which methods differ much. It doesn't depend on the face. Its own record lists a doubt.", "r²SCAN+rVV10": 2.78, "HSE06-D3(BJ)": 2.97, "rev-vdW-DF2": 1.98, "RPBE": 1.26, "ωB97M-V": 2.89}], "agreement": {"margin": 0.03, "all methods but RPBE": {"on_each_member's_sign": {"agree": 6, "disagree": 0}, "on_each_pair's_order": {"agree": 13, "disagree": 2}}, "all methods": {"on_each_member's_sign": {"agree": 6, "disagree": 0}, "on_each_pair's_order": {"agree": 11, "disagree": 3, "too_close_to_tell": 1}}, "HSE06-D3(BJ) against r²SCAN+rVV10": {"on_each_member's_sign": {"agree": 6, "disagree": 0}, "on_each_pair's_order": {"agree": 14, "disagree": 0, "too_close_to_tell": 1}, "mean_difference": 0.163, "mean_absolute_difference_as_percent_of_the_mean_size": 6.6, "mean_absolute_difference_in_changes_between_members_as_percent_of_their_mean_size": 17.7}, "rev-vdW-DF2 against r²SCAN+rVV10": {"on_each_member's_sign": {"agree": 6, "disagree": 0}, "on_each_pair's_order": {"agree": 14, "disagree": 1}, "mean_difference": -0.4, "mean_absolute_difference_as_percent_of_the_mean_size": 14.9, "mean_absolute_difference_in_changes_between_members_as_percent_of_their_mean_size": 37.4}, "ωB97M-V against r²SCAN+rVV10": {"on_each_member's_sign": {"agree": 5, "disagree": 0}, "on_each_pair's_order": {"agree": 9, "disagree": 1}, "mean_difference": 0.024, "mean_absolute_difference_as_percent_of_the_mean_size": 5.8, "mean_absolute_difference_in_changes_between_members_as_percent_of_their_mean_size": 41.1}, "RPBE against r²SCAN+rVV10": {"on_each_member's_sign": {"agree": 6, "disagree": 0}, "on_each_pair's_order": {"agree": 12, "disagree": 2, "too_close_to_tell": 1}, "mean_difference": -1.26, "mean_absolute_difference_as_percent_of_the_mean_size": 47.0, "mean_absolute_difference_in_changes_between_members_as_percent_of_their_mean_size": 51.7}}}]}